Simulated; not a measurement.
{"step": "H2O* → OH* + H*", "covered_by": "O*, 12 in the cell, or 11.8 a nm²", "face": "Ru(0001)", "about": "Part of a network of reactions for the thermal atomic layer deposition of Ru on itself. The slab was cut from the crystal at rev-vdW-DF2's lattice (a = 2.711, c = 4.276 Å), and is 6.4 Å thick, with its lowest 50% of atoms held. In rev-vdW-DF2's tests of this slab with Cl, CO and an adatom, a finer k-mesh than the energies' moved an energy of adsorption by up to 0.01 eV (0.5%), a wider cell (where the site was the same) by 0.01 eV (0.6%), and more held layers by 0.07 eV (3.3%), where the percentages are of those energies' mean size.", "method": "Plane-wave PAW DFT in our DFT code. rev-vdW-DF2 made the structures and vibrations, from starts that learned potentials proposed, and r²SCAN+rVV10, optB88-vdW and RPBE are single points on those structures. optB88-vdW is close kin to rev-vdW-DF2, so their agreement shows little. RPBE has no dispersion, so it binds large fragments too weakly, to the slab and to each other. A star marks what is adsorbed. Energies are electronic, with no zero-point energy unless they say so. PET-MAD ran with D3 dispersion. The slab is Ru64, with its lowest 32 atoms held, in a cell of 1.02 nm² by 22.5 Å, with a dipole correction. Its k-mesh is 2×2 shifted for structures and 3×3 shifted for energies, which are extrapolated from a Gaussian smearing of 0.2 eV. Each energy had a search for lower electronic states. rev-vdW-DF2's also tested for a magnet, and the other methods have spin only where it found one. In a bond or a structure the slab's atoms are marked (s) and the layer's (l), and z is from the slab's highest atom under the layer alone. Atoms count as bonded within 1.22 times the sum of their covalent radii plus 0.1 Å, and hollows of different stacking aren't told apart. Wavenumbers are with the slab held still, so by the reduced mass the stretch of a bond to one of its atoms is too low, by up to about half where that atom is much the lighter. The layer is held still too, so the stretch of a heavy atom's bond to one of its light atoms can be several times too low. The layer's copies are spectators, and whatever the equation names is added to them. Every structure has that same count, which stay whole on the slab but are arranged anew, and its energy is taken against the layer alone, as its own search arranged it, which needn't be the lowest way. What is added can squeeze the spectators into the rest of a small cell, which can cost more than on a wide face at this coverage. Only a metal atom that is added, bare or in a complex, may bond to spectators, and not if one of its ligands is their like. Any other bond to one counts as another species, and so as another step. Whether such a layer would form, or last at a process's temperature, isn't tested here. Each reactant and product is at its lowest found, in a cell of its own with the whole layer.", "the_layer_alone_in_rev-vdW-DF2": {"copies_by_their_bonds": {"O to 3 Ru": 12}}, "search": "The learned potential PET-MAD began 18 scans and 40 guesses with the bonds half made, tried tops in 64 further arrangements of the spectators, and refined the lowest. DFT tried 3 of its lowest paths, and a lower one may exist. Moves between sites, of the spectators too, are taken to be faster than the step.", "known_errors": ["Against 15 barriers of small molecules on Ru, Rh, Ir and NiAl, derived from measurements (three are those of functionals that match molecular beams, one of them RPBE), the mean absolute error was 0.41 eV (46% of the mean size) in rev-vdW-DF2, 0.50 (55%) in r²SCAN+rVV10, 0.35 (39%) in optB88-vdW and 0.16 (18%) in RPBE. On average rev-vdW-DF2 put the 7 from the gas 0.56 eV (77%) too low, the 5 splittings on the surface 0.29 eV (31%) too low and the 3 recombinations 0.28 eV (22%) too high. In rev-vdW-DF2, 29 differences between them of over 0.2 eV (0.87 on average) were 58% off, and 86% had the right sign. So rev-vdW-DF2 missed our pass mark (0.2 eV and 25%, with differences under 50% off and 85% right in sign). RPBE met it. Trends between faces are barely tested. No measured case had a halogen, a precursor or a large ligand, or was on Mo or a silicide.", "That check is of clean faces. Among spectators only two values were checked, water's binding among O on Ru and CO's barrier to burning among O on Rh (with 0.44 of a layer, against the measured 0.5), and the mean absolute error was 0.18 eV (20% of the mean size) in rev-vdW-DF2, 0.33 (37%) in r²SCAN+rVV10, 0.18 (21%) in optB88-vdW and 0.27 (30%) in RPBE. These are too few for a pass.", "A lower arrangement may exist. A fragment that is no step's reactant has seldom had such a start.", "Of 161 random states and tops on covered faces, a search twice as long from another seed found one lower by over 0.1 eV for 29 (18%), by 1.12 eV at most, and only a higher one for 25. It found one for 1 of the 2 that had none.", "In 14 random cases with no spin in the narrower cells, VASP's r²SCAN+rVV10 gave the saddles' heights over their two ends within 0.008 eV of this program's on average (1.0% of their mean size), and 0.04 eV at worst."], "outcome": "The top is a saddle that was converged on DFT's forces, with a negative curvature along its mode. DFT relaxations from its two sides gave the structures before and after it. Those could stop at 0.05 eV/Å, so either may be a shelf and no true minimum.", "top_above_the_reactants_eV": {"covered": {"rev-vdW-DF2": 1.29, "optB88-vdW": 1.45}, "clean": {"rev-vdW-DF2": 0.81, "r²SCAN+rVV10": 0.87, "optB88-vdW": 0.84, "RPBE": 0.89}}, "top_above_the_free_molecule_eV": {"covered": {"rev-vdW-DF2": 0.4, "r²SCAN+rVV10": 0.31, "optB88-vdW": 0.43, "RPBE": 0.96, "range": "0.65 eV, 124% of their mean size (0.12 eV without RPBE)", "signs": "agree"}, "clean": {"rev-vdW-DF2": 0.2, "r²SCAN+rVV10": 0.12, "optB88-vdW": 0.23, "RPBE": 0.72}}, "top_above_the_products_eV": {"covered": {"rev-vdW-DF2": 0.52, "r²SCAN+rVV10": 0.62, "optB88-vdW": 0.53, "RPBE": 0.48, "range": "0.14 eV, 26% of their mean size (0.10 eV without RPBE)"}, "clean": {"rev-vdW-DF2": 1.34, "r²SCAN+rVV10": 1.49, "optB88-vdW": 1.33, "RPBE": 1.17}}, "reaction_energy_eV": {"covered": {"rev-vdW-DF2": 0.77, "optB88-vdW": 0.92, "signs": "agree"}, "clean": {"rev-vdW-DF2": -0.53, "r²SCAN+rVV10": -0.62, "optB88-vdW": -0.49, "RPBE": -0.28}}, "rise_of_the_top_from_the_clean_face_eV": {"rev-vdW-DF2": 0.21, "r²SCAN+rVV10": 0.18, "optB88-vdW": 0.2, "RPBE": 0.24, "range": "0.06 eV, 29% of their mean size (0.03 eV without RPBE)", "signs": "agree"}, "rates": {"about": "By transition-state theory, at kT/h over the highest in free energy of the top and the two sides, with no tunnelling, diffusion or count of equivalent paths. Where two fragments meet, a constant is per site, and is to be multiplied by both coverages. The adsorbate's atoms vibrate harmonically on a rigid slab, with imaginary modes and those under 50 cm⁻¹ raised to that, which understates the entropy of what is loosely bound. They leave out the layer's own vibrations and the entropy of its arrangements.", "°C": [200, 300, 400], "forward": {"rev-vdW-DF2_zero_point_change_to_the_top_eV": -0.22, "rev-vdW-DF2_prefactor_over_the_top_at_300_°C_per_s": "4.6e+12", "log10_rate_constant_per_s": {"rev-vdW-DF2": [1.2, 3.2, 4.7], "r²SCAN+rVV10": [2.0, 3.9, 5.3], "optB88-vdW": [-0.5, 1.8, 3.5], "RPBE": [-1.9, 0.7, 2.5], "range": [3.9, 3.2, 2.8], "range_without_RPBE": [2.5, 2.1, 1.8]}}, "backward": {"rev-vdW-DF2_zero_point_change_to_the_top_eV": -0.09, "rev-vdW-DF2_prefactor_over_the_top_at_300_°C_per_s": "1.9e+13", "log10_rate_constant_per_s": {"rev-vdW-DF2": [8.6, 9.5, 10.1], "r²SCAN+rVV10": [7.5, 8.6, 9.4], "optB88-vdW": [8.5, 9.4, 10.1], "RPBE": [9.1, 9.9, 10.5], "range_without_RPBE": [0.9, 0.7]}}, "from_the_gas": {"about": "Of an ideal gas that is trapped at every collision, and then either leaves or takes this step, on 15 sites a nm². It assumes a free way to where the path begins, which may be a ready hole in the layer, so the real chance may be orders of magnitude lower.", "collisions_per_site_and_s_at_10_Pa": [19000.0, 17000.0, 16000.0], "log10_chance_per_collision_if_the_way_in_is_free": {"rev-vdW-DF2": [-6.2, -5.6, -5.2], "r²SCAN+rVV10": [-5.2, -4.8, -4.4], "optB88-vdW": [-6.6, -5.9, -5.4], "RPBE": [-12.1, -10.5, -9.3], "range_without_RPBE": [1.4, 1.0]}}}, "in_rev-vdW-DF2": {"apart": {"H2O*": "O to 1 Ru", "H*": "H to 3 Ru", "OH*": "O to 2 Ru"}, "along_the_path": {"before": {"eV_against_the_top_on_the_structures_mesh": -1.32, "parting_O1–H2_Å": 0.98, "bonded": "O to 1 Ru"}, "top": {"eV_against_the_top_on_the_structures_mesh": 0.0, "parting_O1–H2_Å": 1.57, "bonded": "O to 1 Ru; H to 2 Ru"}, "after": {"eV_against_the_top_on_the_structures_mesh": -0.18, "parting_O1–H2_Å": 2.18, "bonded": "O to 1 Ru; H to 2 Ru"}}, "at_the_top": {"bonds_to_the_slab_Å": {"O1–Ru(s)": [2.04], "H2–Ru(s)": [1.85, 2.01]}, "own_bonds_Å": {"O1–H3": 0.98}, "bader_charge_e": -0.3, "bader_charges_e": {"O1": -0.95, "H2": 0.09, "H3": 0.56}, "work_function_eV": {"the_layer_alone": 6.48, "with_it": 6.49}, "wavenumbers_cm-1": "859i 177 224 344 485 674 814 971 3580", "to_the_nearest_spectators_Å": ["H2–O(l) 2.50", "H3–O(l) 2.57", "H2–O(l) 2.64"], "structure_Å": "O1 0.00 0.00 1.91; H2 -1.07 0.87 1.16; H3 0.64 0.63 2.31; Ru(s) 0.17 -0.05 -0.13; Ru(s) -1.18 2.29 -0.01; O(l) 0.25 3.00 1.19; O(l) 2.85 1.52 1.36; O(l) -2.53 3.07 1.24"}}, "run_times": ["a search for a fragment's layers with the learned potential PET-MAD (82 atoms): 707 s on 16 vCPUs (AMD EPYC).", "anneals by molecular dynamics, and relaxations with a learned potential, and not DFT (76 atoms): 113 s on one shared H100.", "relaxations with a learned potential, and not DFT (76 atoms): 1 s on one shared H100.", "rev-vdW-DF2 relaxation of a slab in our DFT code, 4 runs (76 atoms): 34 to 38 s each on 16 vCPUs (AMD EPYC).", "rev-vdW-DF2 single point on a slab in our DFT code, with a search for lower electronic states, 3 runs (76 to 79 atoms): 17 to 296 s each on 16 vCPUs (AMD EPYC).", "a search for a fragment's poses with the learned potential PET-MAD (67 atoms): 61 s on 16 vCPUs (AMD EPYC).", "a search for a step's saddles with the learned potential PET-MAD, 2 runs (67 to 79 atoms): 296 to 364 s each on 16 vCPUs (AMD EPYC).", "a search for a fragment's poses among spectators with the learned potential PET-MAD (79 atoms): 110 s on 16 vCPUs (AMD EPYC).", "rev-vdW-DF2 search for a saddle and its ends in our DFT code, with the learned potential PET-MAD choosing the steps (79 atoms): 422 s on 16 vCPUs (AMD EPYC).", "r²SCAN+rVV10 single point on a slab in our DFT code, with a search for lower electronic states, 2 runs (76 to 79 atoms): 116 to 132 s each on 16 vCPUs (AMD EPYC).", "optB88-vdW single point on a slab in our DFT code, with a search for lower electronic states, 2 runs (76 to 79 atoms): 44 to 61 s each on 16 vCPUs (AMD EPYC).", "RPBE single point on a slab in our DFT code, with a search for lower electronic states, 2 runs (76 to 79 atoms): 33 to 50 s each on 16 vCPUs (AMD EPYC).", "rev-vdW-DF2 force constants of an adsorbate by finite differences in our DFT code (79 atoms): 233 s on 16 vCPUs (AMD EPYC)."]}